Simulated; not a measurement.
{"formula": "PtSi", "space_group": "Cmcm", "property": "phonon-limited electrical resistivity", "method": {"name": "Harmonic phonons and their coupling to the electrons by linear response in PBEsol, with spin–orbit coupling, and then the Boltzmann equation, whose result our own script scales to the converged plasma energy", "program": "dft", "known_error": "In our tests on 16 heavy metals it gave 0.6 to 1.3 times the measured resistivities, and typically 0.85 times."}, "notes": ["The mesh of phonons stands for a supercell 11 Å wide. The electrons' smearing of 0.4 eV, with which the phonons were calculated, can hide a weak charge-density wave. For the sums over the Fermi surface, the phonons and their coupling were interpolated onto a much denser mesh.", "The resistivity that is given without an axis is the inverse of the conductivity's mean over directions, the mean free path is a mean too, and the plasma energy a root mean square.", "In our tests on 19 superconductors, which were without spin–orbit coupling, λ in PBEsol missed the value inferred from experiment by a factor of 1.4 on average.", "It's in PBEsol since we don't run r²SCAN's linear response with spin–orbit coupling."], "caution": "Some of these results are doubtful; see the notes after them.", "structure": {"cell": {"a": 3.233, "b": 8.591, "c": 4.631}, "sites": [["Pt", "4c", 0, 0.1002, 0.25], ["Si", "4c", 0, 0.8049, 0.25]], "relaxed_in": "r²SCAN", "starting_structure": "a calculated one from the Alexandria database"}, "values": {"resistivity_300K_microohm_cm": 26, "resistivity_by_axis_300K_microohm_cm": {"a": 23, "b": 47, "c": 19}, "resistivity_rise_300K_percent_per_K": 0.37, "resistivity_77K_microohm_cm": 4.6, "resistivity_of_8nm_wire_along_best_of_three_axes_300K_microohm_cm": 37, "current_weighted_mean_free_path_300K_nm": 16, "drude_lifetime_300K_fs": 21, "electronic_thermal_conductivity_by_wiedemann_franz_300K_W_per_m_K": 29, "plasma_energy_eV": 3.0, "plasma_energy_by_axis_eV": {"a": 3.3, "b": 2.2, "c": 3.4}, "root_mean_square_fermi_speed_1e6_m_per_s": 0.55, "states_of_both_spins_at_fermi_level_per_eV_per_atom": 0.18, "electron_phonon_coupling_lambda": 0.2, "transport_electron_phonon_coupling": 0.2, "phonon_energy_below_which_half_of_the_transport_coupling_lies_meV": 11, "phonon_energy_below_which_half_of_the_resistivity_at_77K_lies_meV": 8.6}, "measured": ["Measured on PtSi (Pnma): plasma energy 3.69 eV (film, IR ellipsometry).", "Measured on PtSi (Pnma): resistivity 30 μΩ cm.", "Measured on PtSi (phase not stated): resistivity 28 μΩ cm (single crystal, high-purity bulk).", "Measured on PtSi (Pnma): resistivity 35 μΩ cm.", "Measured on PtSi (Pnma): resistivity 28 μΩ cm."], "ground_state": {"method": "r²SCAN", "program": "dft", "energy_above_hull_meV_per_atom": 73, "magnetic_order": "none"}, "notes_on_the_results": {"notes": ["The values aren't for the structure given, but for the one to which it relaxes again in PBEsol without spin–orbit coupling, where its volume is 4.1% smaller and its cell's proportions change by 7%.", "The density of states is averaged over much less than 0.1 eV, and a mean over that range differs from it.", "In μΩ cm, the resistivity is 1207 times the transport coupling, λ_tr, over the square of the plasma energy in eV, times 0.94 for how fully 300 K excites the phonons, and times 1.01 for the rest: the current favours the states that scatter least, and the bands change within kT of the Fermi level. The rise with temperature and the value at 77 K are by Ziman's formula, which at 77 K lay 10 to 80% above the full Boltzmann equation in our tests.", "The wire is a square one along a, the best of three directions at right angles, whose walls scatter every electron diffusely. Wires in other directions may differ: in our two tests on cubic metals, they gave up to 7% more in NiAl, and about twice as much in ReO₃.", "The mean free path isn't scaled to the converged plasma energy, and its convergence with the mesh for the Fermi surface wasn't checked. With an eighth of the points on the mesh for the Fermi surface, the resistivity comes out 2% higher, and changes by up to 3% along single directions, and the wire's differs by 2%. The full mesh's density of states is within 3% of the converged one. The phonons' own mesh wasn't refined.", "The remaining notes are on the crystal's structure and ground state.", "The crystal lies 73 meV per atom above another structure of this formula, a measured one (COD 2106969) in space group Pnma."]}, "run_times": {"this_property": ["PBEsol single point (4 atoms, 144 k-points): 6 s on 4 vCPUs (Intel Xeon).", "PBEsol relaxation (4 atoms, 600 k-points, 7 steps): 16 s on 4 vCPUs (Intel Xeon).", "PBEsol relaxation (4 atoms, 3,402 k-points, 7 steps): 12 s on 16 vCPUs (AMD EPYC).", "PBEsol+SOC DFPT electron–phonon coupling with its ground state, Boltzmann resistivity and Eliashberg equations (4 atoms, 864 k-points, 32-point q-mesh, 16,384-point fine k- and q-mesh): 36 min on 60 vCPUs (Intel Xeon).", "Together these used 36 vCPU-hours."]}}